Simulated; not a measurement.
{"formula": "Ag2SiS3", "space_group": "Cmc2_1", "property": "surface energy and band edges", "of": {"face": "(1 1 0)", "termination": "Ag, with S at 0.25 Å beneath it as cut"}, "method": {"name": "r²SCAN on a slab", "program": "dft"}, "notes": ["The cut parts a slightly buckled plane of atoms, and a face that ends in the whole plane can have very different values.", "The cut breaks 14.1 Ag–S (2.51 to 2.62 Å) bonds per nm², for the two new faces together.", "The slab is bare and stoichiometric. A learned potential (PET-OMat) chose its cut and starting positions, from which r²SCAN relaxed it.", "The remaining notes are on the crystal's structure and ground state.", "r²SCAN puts Cu's and Ag's filled d levels too high, so such a compound's gap is typically 0.6 to 1.1 eV too narrow, and can close."], "caution": "Some of these results are doubtful; see the notes after them.", "values": {"surface_energy_J_per_m2": null, "ionisation_energy_eV": null, "electron_affinity_eV": null}, "structure": {"cell": {"a": 11.546, "b": 7.055, "c": 6.28}, "sites": [["Ag", "8b", 0.1482, 0.1353, 0], ["Si", "4a", 0, 0.3463, 0.472], ["S", "4a", 0, 0.3707, 0.8288], ["S", "8b", 0.1537, 0.2077, 0.3953]], "relaxed_in": "r²SCAN", "starting_structure": "a calculated one from the Open Quantum Materials Database", "slab": {"atoms": 24, "thickness_A": 12.0, "surface_cell": {"a": 6.28, "b": 6.77, "gamma": 90.0}}}, "ground_state": {"method": "r²SCAN", "program": "dft", "energy_above_hull_meV_per_atom": 12, "magnetic_order": "none"}, "notes_on_the_results": {"notes": ["More than 3.5 Å below the face, neighbouring atoms move 0.5 Å against each other as the slab relaxes, so it may no longer be a piece of this crystal. So its figures are unreliable, and none is given as a value.", "The remaining notes are on the crystal's structure and ground state.", "Another structure of this formula, one from the Materials Project in space group P2_1/c, lies 9 meV per atom below the crystal."], "on_the_method": {"known_error": "None applies, since it gives no value."}}, "run_times": {"this_property": ["The learned potential PET-OMat, first guess at the structure, which DFT may not use (12 atoms): 10 s on 4 vCPUs (AMD EPYC).", "The learned potential PET-OMat, screening and relaxations of candidate slabs, 3 runs (at most 128 atoms): from 66 s (1 face) to 5.3 min (12 faces) on 16 vCPUs (AMD EPYC), summing to 9.1 min.", "r²SCAN relaxation in a fixed cell, 6 runs (cell with vacuum): from 22 s (36 atoms, 9 k-points, 6 steps) to 32 s (24 atoms, 9 k-points, 9 steps) on 16 vCPUs, summing to 2.5 min.", "r²SCAN single point, 9 runs: from 15 s (12 atoms, 48 k-points) to 49 s (36 atoms, 12 k-points, cell with vacuum) on 4 vCPUs (AMD EPYC), summing to 3.8 min.", "r²SCAN single point, 2 runs (cell with vacuum): 18 s (36 atoms, 12 k-points) and 27 s (48 atoms, 8 k-points) on 16 vCPUs (AMD EPYC).", "r²SCAN single point with band energies, 2 runs (36 atoms, 12 k-points, bands at 16 k-points, cell with vacuum): 32 to 41 s each on 16 vCPUs (AMD EPYC).", "r²SCAN single point with band energies, 2 runs (12 atoms, 36 k-points, bands at 1 k-point): 10 s each on 4 vCPUs (AMD EPYC).", "HSE06 single point with band energies (12 atoms, 36 k-points, bands at 2 k-points): 20 s on 16 vCPUs (AMD EPYC).", "HSE06 single point, 2 runs (24 atoms, 4 k-points, cell with vacuum): 23 to 25 s each on 16 vCPUs (AMD EPYC).", "Together these used 4.2 vCPU-hours.", "These runs were for 4 cuts of its faces together."]}}